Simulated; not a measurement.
{"formula": "Zr3Ti3GaSb2", "space_group": "P-62m", "property": "a calculation that gave no result", "of": {"calculation": "a search for hops corrected by DFT", "settings": {"ion": "Ti", "by": "interstitial", "directions": 1}}, "method": {"name": "a search for hops corrected by DFT, for the crystal as relaxed in r²SCAN", "program": "UPET 0.3.1, and the DFT code"}, "structure": {"cell": {"a": 7.252, "c": 3.935}, "sites": [["Zr", "3f", 0.3985, 0, 0], ["Ti", "3g", 0.7678, 0, 0.5], ["Ga", "1a", 0, 0, 0], ["Sb", "2d", "1/3", "2/3", 0.5]], "relaxed_in": "r²SCAN", "starting_structure": "a calculated one from the Open Quantum Materials Database"}, "ground_state": {"method": "r²SCAN", "program": "dft", "energy_above_hull_meV_per_atom": 0, "magnetic_order": "none"}, "notes_on_the_results": {"notes": ["No barrier is given for interstitial Ti, since DFT didn't settle the saddle in 10 steps from the learned potential's structure. The search ran in the learned potential PET-MAD, in a supercell of 54 atoms that repeats every 10.7 Å, with the crystal's lattice held. The interstitial is neutral, since the crystal is a metal. As the potential relaxes it in this supercell, without DFT, the interstitial can rest in several forms. Form A is at (0.14, 0.14, 0.00), with 4 Ti at 2.38 to 2.74 Å, 1 Ga at 2.41 Å and 2 Zr at 2.67 to 2.81 Å (1 atom of Ga has moved 1.6 Å). Form B, which is 0.01 eV higher, is a pair of Ti atoms 2.21 Å apart that share one Ti site. Form C, which is 0.07 eV higher, is at (0.16, 0.24, 0.16), with 1 Ti at 2.07 Å, 1 Ga at 2.48 Å and 3 Zr at 2.60 to 3.03 Å. Form D, which is 0.52 eV higher, is at (0.00, 0.27, 0.20), with 1 Zr at 2.24 Å, 2 Ti at 2.45 Å and 1 Ga at 2.51 Å (1 atom of Zr has moved 1.1 Å). In r²SCAN, form A is the lowest, and form C is 0.24 eV higher and form B is 0.28 eV higher. Energies are counted from the interstitial's lowest form, and the potential's values, in the same supercell, are in brackets. Those values, all of the potential's other figures below and the lengths of the hops come from structures that the potential relaxed and DFT didn't. The interstitial's hops calculated in r²SCAN are one from form C to form B, of 1.09 Å, with its saddle at 0.71 eV (0.11); one from form C to form C, of 1.28 Å along c, at 1.28 eV (0.13). DFT's steps broke off before they had settled the saddle at 0.71 eV and the saddle at 1.28 eV, so each of those energies is only the last step's, and is no result. The potential's own energies, on structures that it relaxed and DFT didn't, give 0.13 eV in this supercell. Taken as they stand, DFT's give a path along c at 1.28 eV. That figure comes from a run that broke down, so it is no result. In the supercell the potential has 0.13 eV for the saddle that limits its own easiest path, and on the same structures, with no atom moved, a second potential, PET-OMat, has 0.15 eV."]}, "run_times": {"this_calculation": ["The learned potential PET-MAD, relaxations and nudged elastic bands for an interstitial's hops, then single points of the smaller cell in PET-OMat (55 atoms, at least 16 paths, minima and saddles relaxed again with 325 atoms): 49 min on 16 vCPUs (Intel Xeon).", "The learned potential PET-MAD, finite-difference Hessian to precondition DFT's steps, 5 runs (55 atoms): 55 to 64 s each on 4 vCPUs (AMD EPYC), summing to 5.0 min.", "r²SCAN single point, 32 runs (55 atoms, 4×4×4 k-mesh): 94 s to 4.1 min each on 16 vCPUs, summing to 68 min.", "Together these used 32 vCPU-hours."]}}